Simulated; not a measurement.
{"formula": "Fe5RhIr2", "space_group": "I4/mmm", "property": "magnetic ground state among collinear orders", "method": {"name": "r²SCAN", "program": "dft", "known_error": "On metals of V to Ni other than oxides and halides in our tests, it told rightly whether a magnet has a net moment or is an antiferromagnet in 82 of 96, made strong magnets' net moments 14% too large on average, and gave moments to 13 of 22 that have no magnetic order. Its competing phases and elements may have used any of our builds. Put on one zero, their energies agreed within 0.13 meV per atom in nine of ten, but about one magnetic run in fifty ended in another state."}, "notes": ["The moments are spins alone, and a site's is that within a sphere whose radius is about 0.4 of its atom's shortest bond.", "A label such as Fe1 counts that element's sites, in the structure's order.", "The values with spin–orbit coupling rest on a further run, with no atom moved and the spins started along c. All the others leave it out.", "Moments that are too large can reverse the polarisation's sign, as they do in iron.", "In our tests r²SCAN made most magnetic metals' net moments too large, a few by over half. A weak moment can be several times too large, and even a large one may not be real.", "The magnetic orders were compared without spin–orbit coupling, which is strong on Rh and Ir, and can change which is lowest."], "caution": "Some of these results are doubtful; see the notes after them.", "values": {"magnetic_order": "ferromagnetic", "kind_of_order_is_decided_in_this_method": true, "net_moment_μB_per_formula_unit": 18.54, "magnetisation_T": 2.05, "site_moments_μB": {"Fe1": 2.96, "Fe2": 3.29, "Rh": 1.12, "Ir": 0.91}, "spin_polarisation_at_fermi_level_percent": -32, "with_spin_orbit": {"sizes_of_spin_moments_μB": {"Fe": {"from": 2.96, "to": 3.28}, "Rh": 1.11, "Ir": 0.89}, "net_spin_moment_μB_per_formula_unit": 18.45}, "without_it_on_the_same_k_points": {"sizes_of_spin_moments_μB": {"Fe": {"from": 2.96, "to": 3.29}, "Rh": 1.11, "Ir": 0.91}, "net_spin_moment_μB_per_formula_unit": 18.56}, "list_of_orders": [{"order": "parallel spins", "energy_meV_per_magnetic_atom": 0}, {"order": "spins opposed in half of the Fe1–Fe2 pairs at 2.58 Å (0.1 μB on Rh)", "energy_meV_per_magnetic_atom": 153}, {"order": "spins opposed in 1/4 of the Fe1–Fe2 pairs at 2.58 Å, 1/4 of the Fe2–Rh pairs at 2.58 Å and half of the Fe1–Rh pairs at 2.97 Å (0.5 μB on Rh)", "energy_meV_per_magnetic_atom": 165}, {"order": "spins opposed in all of the Fe1–Fe2 pairs at 2.58 Å, none of the Fe2–Rh pairs at 2.58 Å and all of the Fe1–Rh pairs at 2.97 Å", "energy_meV_per_magnetic_atom": 355}]}, "structure": {"cell": {"a": 5.955, "c": 5.936}, "sites": [["Fe", "2a", 0, 0, 0], ["Fe", "8f", 0.25, 0.25, 0.25], ["Rh", "2b", 0, 0, 0.5], ["Ir", "4c", 0, 0.5, 0]], "relaxed_in": "r²SCAN", "starting_structure": "a calculated one from the Alexandria database"}, "ground_state": {"method": "r²SCAN", "program": "dft", "energy_above_hull_meV_per_atom": 0}, "notes_on_the_results": {"notes": ["By their coarse meshes of k-points, the list's energies can be several meV off.", "The polarisation is averaged over about 0.1 eV, and is negative since it favours the minority spin.", "This is the lowest state found from 12 collinear starts. The list's distances and energies, per Fe, are from rougher runs with fewer k-points, on the structure relaxed from parallel spins. With the two compared states relaxed and with the full k-points, the best other state (spins opposed in half of the Fe1–Fe2 pairs at 2.58 Å, half of Fe2–Rh at 2.58 Å and none of Fe1–Rh at 2.97 Å) lies 140 meV per Fe higher. The list leaves out further states, from +168 up."]}}